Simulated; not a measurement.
{"film": "amorphous In₂O₃", "defect": "an added H₂ molecule", "series": "H₂ molecules in amorphous In₂O₃, from site to site", "method": "Plane-wave PAW DFT in our DFT code, at the one k-point (¼, ¼, ¼) and at the film's own fixed lattice. r²SCAN found the structures, with the middle of a smooth cutoff at 330 eV in the searches and then at 540 eV. HSE06, DD-PBE0 and HISS are single points at those structures, at 510 eV. DD-PBE0 has 1/ε∞ = 0.243 of exact exchange, by the film's calculated ε∞, and HISS is a double range-separated hybrid. An even number of electrons was relaxed without spin, and then tested for a lower magnetic state in r²SCAN, but in the hybrids only at saddles with a narrow gap. \"HSE06, relaxed\" is no single point, but has each structure converged again in HSE06. At each charge DFT relaxed starting structures about the site, and for a full shell that stayed there a learned potential proposed more. The lowest form at the site was taken, which needn't be the lowest in the cell. Where hops were searched, it then settled, step by step, into any lower minimum that it reaches with its electrons kept, either over less than 0.2 eV or, if that minimum is no hop away, by a way no higher than its lowest hop. Values are for the settled form unless they say otherwise. Only intact H₂ was searched, and a split pair may lie lower. Its turning is treated as a harmonic vibration, which is crude in a wide void. A formation energy has the Fermi level at the conduction edge, counts O from ½O₂ and H from ½H₂ at rest, and has Kumagai and Oba's correction for a charge's images. A level (q/q′) is the Fermi level at which those charges tie. Levels are counted from the same method's conduction edge in the perfect cell, with its atoms at rest, so a negative one is in the gap and a positive one in the band. That edge is at Γ, from a 2×2×2 mesh. Electrons that spread over more than a quarter of the atoms are the band's, and give no value. Atoms' shares and charges, lengths and harmonic wavenumbers are r²SCAN's. A free energy adds the ideal gas and three modes for each atom that comes or goes, and no other change in the film's vibrations or edges. To see whether the glass itself had relaxed, each full shell's form was undone, with any missing O put back in the best of up to 25 holes. A form one hop away wasn't, and may include such a gain. It's the end of one of the lowest few hops, and others may end lower. In, Ga and Zn count as bonded to O within 2.65, 2.35 and 2.5 Å, and to H within 2.45, 2.2 and 2.25. A bond to O is broken or made if it passes that by 0.15 Å on both sides. Coordinates are in Å from the O, the vacant site, the H or the middle of two H.", "film's_making": "The film is modelled by 7 cubic, periodic and stoichiometric cells of 180 atoms, with no surface and no hydrogen of their own. A learned potential cooled each from a melt, at 30 K/ps from 1,900 to 700 K, at no pressure. Most compositions were cooled more slowly, but those like this one then tend to crystallise. 5 more of this film's cells were dropped for beginning to crystallise. r²SCAN relaxed the cells to zero pressure, though a cube keeps a shear stress of about 1 GPa, and aged them: it put a vacancy (neutral, and +2) or a proton at each O, or a hydride beside each metal atom, relaxed, undid that and relaxed again, and kept any form that was over 0.04 eV lower with no O–O or metal–metal bond. A wider search can still find lower ones. A sputtered or ALD film isn't made so, and its structure may differ.", "known_errors": "At 34 sites r²SCAN's search was repeated with twice the effort and another seed. Of their 60 forms, 49 kept their energy within 0.05 eV. Seven came out lower, by up to 0.4 eV (about 30% of r²SCAN's gap), and four higher, by up to 0.75. Forms in five compositions were relaxed again in cells eight times as large, in r²SCAN at the lower cutoff and with no new search. Some bare vacancies then gave their electrons to the band, and fell by 0.4 to 1.5 eV (30% of r²SCAN's gap or more), so the small cell can hold forms that a film wouldn't. They were all three neutral ones whose filled level lay within 0.3 eV of the conduction edge, three of 13 from there to 0.7, and seven of nine at +1 within 0.6, but none of 13 deeper forms. With electrons kept at the defect, 39 levels moved by 0.05 eV (root mean square; 4% of that gap), and 81 formation energies by 0.06, but 20 others, in which more than five atoms move over 0.5 Å, by 0.18 (15%). At the same structures, 16 r²SCAN levels differed in VASP by 0.04 eV, and 40 formation energies by 0.07 (root mean squares; 3 and 5% of the gap). From each method's conduction edge, 29 levels lay on average 0.57 eV higher in r²SCAN than in the RPA with G₀W₀'s edge, and 0.40 higher in HSE06 (19 and 14% of G₀W₀'s gap). DD-PBE0's and HISS's differed from the RPA's by 2 and 5% of it (root mean squares), though their gaps are 17% wider.", "lab_check": "We found no measured energy of H₂ in such a film, so that is unchecked. In crystalline ZnO, r²SCAN's harmonic H–H stretch was 1.4% under the one that measured lines imply.", "cell": {"atoms": "In72 O108", "side_Å": 13.44, "film's_density_g/cm³": 6.77}, "site": "cell 4, site 80, an O that was chosen beside its cell's widest void", "cell's_gap_eV": {"r²SCAN": 0.99, "HSE06": 1.93, "DD-PBE0": 2.55, "HISS": 2.83, "HSE06, relaxed": 2.04}, "charges": [{"charge": "0", "starting_structures": "33, of which 4 went to another place or bonding", "hydrogen_is": "one H on metal and a hydroxyl", "hydrogen": [{"nearest_O_Å": 0.969, "next_O_Å": 3.08, "between_those_O_Å": 3.53, "nearest_O's_metals": "In at 2.21 Å (6 O), In at 2.24 Å (6 O), In at 2.25 Å (6 O)", "other_H_Å": 1.641, "Bader_charge_e": 0.59}, {"nearest_O_Å": 2.331, "its_metals": "In at 1.74 Å (4 O)", "other_H_Å": 1.641, "Bader_charge_e": -0.38}], "from_the_chosen_site_Å": 3.65, "film's_change": {"furthest_move": "O by 1.17 Å", "move_over_0.5_Å": "5 O and 2 In", "bonds_broken": "5 In–O", "bonds_made": "4 In–O"}, "atoms_within_3.5_Å_xyz": "H 0.06 -0.07 0.82; H -0.06 0.08 -0.82; O 0.86 -0.35 1.28; In -0.87 1.49 -1.43; In 2.12 -1.68 -0.02; O -2.74 0.80 -0.42; O 2.17 -0.72 -1.89; In 2.53 1.12 1.56; O 2.12 2.36 -0.26; O -0.99 3.03 0.10; In -2.99 -1.22 -0.15; O -2.39 -1.62 1.88", "H's_wavenumbers_cm⁻¹": [3626, 1758, 761, 677, 542, 518], "formation_energy_eV": {"r²SCAN": 0.03, "HSE06": -0.3, "DD-PBE0": -0.28, "HISS": -0.79, "HSE06, relaxed": -0.3}, "a_lower_form_one_hop_away": {"hop": "the proton moves to another O", "barrier_in_r²SCAN_eV": 0.46, "formation_energy_eV": {"r²SCAN": -0.06, "HSE06": -0.07, "DD-PBE0": -0.07, "HISS": -0.17, "HSE06, relaxed": -0.08}}, "to_add_for_a_free_energy_eV": {"for its H, against 0.05 bar of H₂": {"100 °C": 0.71}}}], "repeats": [{"method": "r²SCAN in VASP 6.6.1, with its usual PAW potentials (In_d, Ga_d, Zn, O and H), at 600 eV and at the same k-point and structures. Where a filled level lies within 0.5 eV of the conduction edge, the lower of a singlet and a triplet is taken. A charged cell's PBEsol start warns of BRMIX, as it begins from neutral atoms. The gases, the alignment, the gap and the edge are VASP's own, the last two from a run at Γ alone.", "cell's_gap_eV": 0.96, "formation_energy_by_charge_eV": {"0": 0.17}}], "notes": ["At charge 0, it settled outside the places or the bonding that were searched, and the values are for where it went.", "At charge 0, the film doesn't go back once the defect is undone, but in r²SCAN stays 0.25 eV over where it began."], "note_on_the_runs": "A run of rough relaxations has up to four, with the time of all and the steps of the longest.", "run_times": ["rough r²SCAN relaxations of a search, in our DFT code, 11 runs (180 to 182 atoms): 67 to 595 s each on 8 vCPUs (AMD EPYC).", "relaxations with a learned potential, and not DFT (182 atoms): 7 s on one shared H100.", "r²SCAN relaxation and single point, in our DFT code, 2 runs (180 to 182 atoms): 190 to 345 s each on 8 vCPUs (AMD EPYC).", "single points in HSE06, DD-PBE0, HISS, with the search for lower states, in our DFT code, 2 runs (180 to 182 atoms): 40 to 45 s each on one H200.", "HSE06 relaxation and single point, in our DFT code, 2 runs (180 to 182 atoms): 21 to 30 s each on one H200.", "r²SCAN force constants by finite differences, in our DFT code (182 atoms): 1,814 s on 8 vCPUs (Intel Xeon).", "the molecule H₂ in each method, in our DFT code (2 atoms): 69 s on one H200.", "rough r²SCAN relaxations of a search, in our DFT code (180 atoms): 16 s on one H200.", "r²SCAN relaxation and single point, in our DFT code (180 atoms): 17 s on one H200.", "single points in r²SCAN, HSE06, DD-PBE0, HISS, with the search for lower states, in our DFT code (180 atoms): 139 s on one H200.", "single points in HSE06, with the search for lower states, in our DFT code (180 atoms): 42 s on one H200."]}